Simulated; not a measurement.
{"formula": "LaTa3O9", "space_group": "C2/m", "property": "point defect", "of": {"defect": "La on Ta's site", "site": ["Ta", "4i", 0.2473, 0, 0.734]}, "method": {"name": "HSE06 supercell at one k-point, with the atoms held where r²SCAN left them after a search in PBEsol, and corrected for its size", "program": "VASP 6.6.1, with our DFT code for the band gap and the permittivities, and pydefect 0.10.1 for the correction"}, "notes": ["Where La has a partly filled d or f shell, its levels are less sure, since its structures and spins come from semilocal functionals, and a hybrid too can misplace such a shell.", "Only the nearest neighbours are listed, so longer bonds may be left out.", "In such a compound of Ta, HSE06's gap may be too wide as well as too narrow, and the levels' depths err with it.", "The remaining notes are on the crystal's structure and ground state.", "The gap in r²SCAN is typically 20 to 30% too narrow, by our tests."], "caution": "Some of these results are doubtful; see the notes after them.", "values": {"host_band_gap_eV": 3.79, "stable_charges": null, "transition_levels": [{"charges": "+1/-2", "above_valence_band_eV": null, "below_conduction_band_eV": null}]}, "structure": {"cell": {"a": 16.651, "b": 5.541, "c": 9.689, "beta": 125.02}, "sites": [["La", "4i", 0.1681, 0, 0.0008], ["Ta", "4i", 0.0846, 0, 0.2518], ["Ta", "4i", 0.2473, 0, 0.734], ["Ta", "4i", 0.424, 0, 0.26], ["O", "2a", 0, 0, 0], ["O", "2d", 0, 0.5, 0.5], ["O", "4i", 0.1656, 0, 0.4963], ["O", "4i", 0.3248, 0, 0.0004], ["O", "8j", 0.0091, 0.2406, 0.7673], ["O", "8j", 0.165, 0.2412, 0.233], ["O", "8j", 0.1734, 0.2495, 0.7703]], "relaxed_in": "r²SCAN", "starting_structure": "a calculated one from the Materials Project"}, "ground_state": {"method": "r²SCAN", "program": "our DFT code", "energy_above_hull_meV_per_atom": 16, "magnetic_order": "none"}, "notes_on_the_results": {"notes": ["Charges from +2 to −2 were calculated, in a supercell of 78 atoms whose images lie 9.7 Å apart. There, at one mean-value k-point, away from Γ, VASP relaxed 18 defect structures with PBEsol, and then, with r²SCAN, the best at each charge that the defect held. A relaxation stops, often at its first step in the second functional, once it is predicted to gain under 4 meV more in the first or 8 meV in the second, and that gain is counted. One that runs out of steps may have up to 50 meV left. The size correction (after Kumagai and Oba) uses a static permittivity of 58 to 131 by axis. Of three sites it is on the one that is lowest at a charge of −2, by 0.14 and 0.20 eV in PBEsol. Its other charges were started only there, and on another site its levels may differ.", "VASP then ran HSE06 on four of the defect's structures and on the perfect cell, with the atoms held. Those are the states that were stable in r²SCAN or might become so, with any other spin that lay lowest in PBEsol but that neither of the two could hold, and the hybrid hasn't tested any other charge. The valence-band top is the perfect cell's highest level, moved by r²SCAN's step from its k-point to the true top, and the gap of 3.8 eV is HSE06's by our DFT code. These values leave out spin–orbit coupling, which narrows the ground state's gap by 0.05 eV.", "The study in r²SCAN has these doubts. The closed shell at a charge of 0 came out unstable beside a stable open one, from whose structure it wasn't started. So a lower form or spin of it may have been missed, and its energy and levels aren't settled. The hybrid ran only on its structures, so a level beside a charge of 0 isn't settled here either.", "As the Fermi level rises through the gap, the defect's charge seems to go from +1 to −2. (+1/−2) isn't settled, and came out 0.92 eV above the valence-band top and 2.87 eV below the conduction-band bottom. It takes more than one electron at once (negative U), and there the charge 0 lies 0.69 eV higher and −1 lies 0.14 eV higher.", "Counting from the valence-band top, the study from r²SCAN's energies, in the same gap, has (+1/−2) at 0.94 eV. Not all of that study's levels are settled.", "At a charge of −2, it has 6 O at 2.20 to 2.47 Å, where Ta had 6 O at 1.89 to 2.12 Å, and lies 0.3 Å off the site. At a charge of +1, with one unpaired electron and 91% of the atoms' spin on two O, it has 5 O at 2.20 to 2.51 Å, where Ta had 6 O at 1.89 to 2.12 Å (of which 1 O is now 3.15 Å away), and lies 1.0 Å off the site, and one O atom has moved 1.9 Å off its site, and two O have formed a bond of 1.36 Å.", "At a charge of +1, HSE06 leaves a force of 1.6 eV/Å, net of any in the perfect cell, on an atom, so that state might gain up to some tenths of an eV by relaxing.", "The remaining notes are on the crystal's structure and ground state.", "The crystal lies 16 meV per atom above another structure of this formula, one built by analogy with a form of PrTa₃O₉, in space group P2_1/m.", "Another structure of this formula, a measured one (COD 1540895) in space group Pnma, lies 12 meV per atom below the crystal."], "on_the_method": {"known_error": "This sort of defect wasn't checked systematically, but donors' levels deeper than 0.1 eV were 0.3 eV from measured ones on average, and anion vacancies' 0.5 eV."}}, "run_times": {"this_property": ["Our DFT code, r²SCAN single point (26 atoms, 36 k-points): 16 s on 4 vCPUs (AMD EPYC).", "Our DFT code, HSE06 single point with band energies (26 atoms, 36 k-points, bands at 4 k-points): 4.8 min on 16 vCPUs (AMD EPYC).", "Our DFT code, r²SCAN single point with band energies (26 atoms, 72 k-points, bands at 4 k-points): 10 s on 16 vCPUs (AMD EPYC).", "Our DFT code, r²SCAN DFPT Γ-point phonons, permittivity and Born charges with their ground state (26 atoms, 36 k-points, further k-points of its own for the field's response): 1.9 min on 16 vCPUs (AMD EPYC).", "Our DFT code, r²SCAN DFPT Γ-point phonons with their ground state (26 atoms, 108 k-points): 2.4 min on 16 vCPUs (AMD EPYC).", "pydefect, finite-size charge corrections, 30 runs: 2 to 5 s each on 4 vCPUs, summing to 74 s.", "Its runs, timed or not, include those on the perfect crystal, and the semilocal search for the defect's structures."]}}